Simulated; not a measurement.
{"formula": "Ag2HgGeTe2S2", "space_group": "C2", "property": "point defect", "of": {"defect": "N on S's site"}, "method": {"name": "HSE06 supercell at one k-point, with the atoms held where r²SCAN+rVV10 left them after a search in PBEsol, and corrected for its size", "program": "VASP 6.6.1, with our DFT code for the band gap and the permittivities, our DFT code for the step to the valence-band top, and pydefect 0.10.1 for the correction", "known_error": "Only two deep acceptors' levels were checked, which were 0.06 and 0.13 eV deeper than measured. Any check of this hybrid's levels against measurement, here or in the notes, used r²SCAN's step from the supercell's highest filled level to the valence-band top. None was repeated with the hybrid's own step, which is used here. That step is calculated in our DFT code, and is taken to be the same in VASP."}, "notes": ["Charges from +1 to −1 were calculated, in a supercell of 48 atoms whose images lie 11.2 Å apart. There, at one mean-value k-point, away from Γ, VASP relaxed nine defect structures with PBEsol, and then, with r²SCAN+rVV10, the best at each charge that the defect held. A relaxation stops, often at its first step in the second functional, once it is predicted to gain under 4 meV more in the first or 8 meV in the second, and that gain is counted. One that runs out of steps may have up to 50 meV left. The size correction (after Kumagai and Oba) uses a static permittivity of 12.4 to 16.5 by axis, from our DFT code's perturbation theory with r²SCAN. That functional gives this crystal a direct gap of only 0.45 eV, so the permittivity is a rough one, from a coarse k-mesh that avoids the points of high symmetry.", "Only the nearest neighbours are listed, so longer bonds may be left out.", "The remaining notes are on the crystal's structure and ground state.", "r²SCAN+rVV10 puts Cu's and Ag's filled d levels too high, so such a compound's gap is typically 0.6 to 1.1 eV too narrow, and can close.", "With spin–orbit coupling a gap in r²SCAN+rVV10 is usually too narrow, so it needn't be nearer the real one than the gap without."], "caution": "Some of these results are doubtful; see the notes after them.", "values": {"host_band_gap_eV": 0.86, "stable_charges": [0, -1], "transition_levels": [{"charges": "0/-1", "above_valence_band_eV": null, "below_conduction_band_eV": null}]}, "structure": {"cell": {"a": 13.286, "b": 5.929, "c": 5.912, "beta": 114.69}, "sites": [["Ag", "4c", 0.245, 0, 0.3191], ["Hg", "2a", 0, 0.4226, 0], ["Ge", "2b", 0, 0.9197, 0.5], ["Te", "4c", 0.139, 0.1829, 0.8427], ["S", "4c", 0.1063, 0.7268, 0.3582]], "relaxed_in": "r²SCAN+rVV10", "starting_structure": "a calculated one from the Open Quantum Materials Database"}, "ground_state": {"method": "r²SCAN+rVV10", "program": "our DFT code", "energy_above_hull_meV_per_atom": 47, "magnetic_order": "none"}, "notes_on_the_results": {"notes": ["VASP then ran HSE06 on three of the defect's structures and on the perfect cell, with the atoms held. Those are the states that were stable in r²SCAN or might become so, and the hybrid hasn't tested any other charge. The valence-band top is the perfect cell's highest level, moved by HSE06's own step from its k-point to the true top, and the gap of 0.9 eV is HSE06's by our DFT code. These values leave out spin–orbit coupling, which narrows the ground state's gap by 0.11 eV. The step from the perfect cell's highest filled level to the valence-band top is 0.18 eV, by two HSE06 runs in our DFT code on r²SCAN+rVV10's structures: the perfect supercell at its one k-point, and the crystal's own cell on a k-mesh. Having only one k-point shifts that level, usually downwards through the exact exchange, and counting the step from it cancels that error.", "A carrier that is widely spread in r²SCAN isn't shown to be localised in the hybrid. In so small a cell its exchange with itself and the size correction then make its level too deep, so that isn't settled. In our tests such acceptors came out 0.15 to 0.35 eV deeper than measured.", "As the Fermi level rises through the gap, the defect's charge goes from 0 to −1. (0/−1) isn't settled, and came out 0.22 eV above the valence-band top and 0.64 eV below the conduction-band bottom. No positive state was found to be stable in the gap (though the crossing (+1/0) lies only 0.10 eV inside the valence band).", "At a charge of −1, it has 1 Ge at 1.80 Å, 2 Ag at 2.23 Å and 1 Hg at 2.23 Å, where S had 1 Ge at 2.24 Å, 2 Ag at 2.49 to 2.53 Å and 1 Hg at 2.69 Å. At a charge of 0, with one unpaired electron, it has 1 Ge at 1.82 Å, 2 Ag at 2.20 Å and 1 Hg at 2.27 Å, where S had 1 Ge at 2.24 Å, 2 Ag at 2.49 to 2.53 Å and 1 Hg at 2.69 Å."]}, "run_times": {"this_property": ["Our DFT code, r²SCAN single point, 2 runs (8 atoms): 6 s (48 k-points) and 11 s (200 k-points) on 4 vCPUs.", "Our DFT code, r²SCAN single point with band energies, 4 runs (8 atoms): from 11 s (120 k-points, bands at 10 k-points) to 35 s (120 k-points, bands at 179 k-points) on 4 vCPUs (Intel Xeon), summing to 83 s.", "Our DFT code, HSE06 single point with band energies (8 atoms, 75 k-points, bands at 3 k-points): 81 s on 16 vCPUs (AMD EPYC).", "Our DFT code, HSE06 single point (8 atoms, 75 k-points): 70 s on 16 vCPUs (AMD EPYC).", "Our DFT code, r²SCAN DFPT permittivity and Born charges with their ground state (8 atoms, 42 k-points): 4.3 min on 4 vCPUs (Intel Xeon 6975P-C).", "Our DFT code, r²SCAN DFPT Γ-point phonons with their ground state (8 atoms, 42 k-points): 33 min on 4 vCPUs (Intel Xeon 6975P-C).", "pydefect, finite-size charge corrections, 10 runs: 2 to 3 s each on 4 vCPUs (AMD EPYC), summing to 28 s.", "Our DFT code, HSE06 single point of the perfect supercell for the step to the valence-band top (48 atoms, 1 k-point): 23 s on 16 vCPUs (Intel Xeon).", "Our DFT code, HSE06 single point with band edges for the step to the valence-band top (8 atoms, 100 k-points): 98 s on 16 vCPUs (Intel Xeon).", "Its runs, timed or not, include those on the perfect crystal, and the semilocal search for the defect's structures."]}}